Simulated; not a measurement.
{"formula": "CaHfSi2O7", "space_group": "C2", "property": "surface energy and band edges", "of": {"face": "(1 1 -1)", "terminations": ["O, with O at 0.35 Å and Hf at 0.46 Å beneath it as cut", "O, with Ca at 0.20 Å beneath it as cut"]}, "method": {"name": "r²SCAN on a slab", "program": "dft"}, "notes": ["The slab's two sides differ, so its energy and stress are their means, and any pair of numbers is in the order of the terminations.", "The slab is bare and stoichiometric. A learned potential (PET-OMat) chose its cut.", "The values leave out spin–orbit coupling.", "The remaining notes are on the crystal's structure and ground state.", "The gap in r²SCAN is typically 20 to 30% too narrow, by our tests."], "caution": "Some of these results are doubtful; see the notes after them.", "structure": {"cell": {"a": 6.847, "b": 8.626, "c": 4.679, "beta": 101.55}, "sites": [["Ca", "2a", 0, 0, 0], ["Hf", "2a", 0, 0.6081, 0], ["Si", "4c", 0.2127, 0.2841, 0.4188], ["O", "2b", 0, 0.2288, 0.5], ["O", "4c", 0.1249, 0.7915, 0.2793], ["O", "4c", 0.1874, 0.4464, 0.2377], ["O", "4c", 0.2336, 0.6452, 0.7883]], "relaxed_in": "r²SCAN", "starting_structure": "a calculated one from the Open Quantum Materials Database", "slab": {"atoms": 55, "thickness_A": 18.9, "surface_cell": {"a": 5.51, "b": 6.77, "gamma": 105.7}}}, "values": {"mean_surface_energy_J_per_m2": null, "ionisation_energy_eV": null, "electron_affinity_eV": null}, "ground_state": {"method": "r²SCAN", "program": "dft", "energy_above_hull_meV_per_atom": 1, "magnetic_order": "none"}, "notes_on_the_results": {"notes": ["As cut, the slab has an electric field inside, from a polar cut or from charge that passes between its sides, and it wasn't relaxed. Another termination of this face needn't have one. Such a field tilts a slab's levels, and makes its energy depend on its thickness. So its figures are unreliable, and none is given as a value.", "The cut breaks 5.6 Ca–O (2.29 to 2.64 Å), 5.6 Hf–O (2.07 to 2.12 Å) and 2.8 Si–O (1.65 Å) bonds per nm², besides 2.8 Ca–O (3.06 Å) contacts, for the two new faces together."], "on_the_method": {"known_error": "None applies, since it gives no value."}}, "run_times": {"this_property": ["The learned potential PET-OMat, first guess at the structure, which DFT may not use (11 atoms): 12 s on 4 vCPUs (AMD EPYC).", "The learned potential PET-OMat, screening and relaxations of candidate slabs, 6 runs (at most 128 atoms): from 1.7 min (1 face) to 13 min (13 faces) on 16 vCPUs (AMD EPYC), summing to 26 min.", "r²SCAN single point, 20 runs: from 18 s (66 atoms, 4 k-points, cell with vacuum) to 5.7 min (110 atoms, 40 k-points, cell with vacuum) on 16 vCPUs (AMD EPYC), summing to 27 min.", "r²SCAN single point, 6 runs: from 10 s (11 atoms, 90 k-points) to 28 s (22 atoms, 60 k-points) on 4 vCPUs (AMD EPYC), summing to 99 s.", "r²SCAN relaxation in a fixed cell, 4 runs (6 k-points, cell with vacuum): from 40 s (66 atoms, 7 steps) to 1.8 min (110 atoms, 9 steps) on 16 vCPUs (AMD EPYC), summing to 5.2 min.", "r²SCAN single point with band energies, 2 runs (110 atoms, cell with vacuum): 1.9 min (9 k-points, bands at 16 k-points) and 2.5 min (6 k-points, bands at 17 k-points) on 16 vCPUs (AMD EPYC).", "r²SCAN single point with band energies, 2 runs (11 atoms, bands at 1 k-point): 8 s (48 k-points) and 8 s (54 k-points) on 4 vCPUs (AMD EPYC).", "HSE06 single point with band energies (11 atoms, 48 k-points, bands at 2 k-points): 14 s on 16 vCPUs (AMD EPYC).", "HSE06 single point (66 atoms, 4 k-points, cell with vacuum): 68 s on 16 vCPUs (AMD EPYC).", "Together these used 17 vCPU-hours.", "These runs were for 6 cuts of its faces together."]}}